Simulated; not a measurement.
{"formula": "Cs4PbCd3Cl12", "space_group": "Im-3m", "property": "band gap", "method": {"name": "HSE06, without phonons or spin–orbit coupling, but for the values that name the coupling", "program": "dft", "known_error": "In our tests on ten halides of Tl or Pb, HSE06 without spin–orbit coupling missed the measured gap by 0.3 eV on average, either way."}, "notes": ["Whether the gap is direct is left open, since the calculated cell is nearly 4 copies of a smaller one, whose bands it folds together.", "The change that spin–orbit coupling makes to the gap is from HSE06 made self-consistent with it.", "In our tests on five halides of Tl or Pb, HSE06's gap with the coupling was 0.4 to 1.0 eV narrower than the measured one."], "values": {"band_gap_eV": 3.65, "gap_type": null, "least_direct_gap_eV": null, "band_gap_with_spin_orbit_eV": 3.42}, "structure": {"cell": {"a": 10.634}, "sites": [["Cs", "8c", 0.25, 0.25, 0.25], ["Pb", "2a", 0, 0, 0], ["Cd", "6b", 0, 0.5, 0.5], ["Cl", "12d", 0.25, 0, 0.5], ["Cl", "12e", 0.2613, 0, 0]], "relaxed_in": "r²SCAN+rVV10", "starting_structure": "a calculated one from the Alexandria database"}, "ground_state": {"method": "r²SCAN+rVV10", "program": "dft", "energy_above_hull_meV_per_atom": 8, "band_gap_eV": 3.1, "band_gap_with_spin_orbit_eV": 2.89, "magnetic_order": "none"}, "run_times": {"this_property": ["HSE06 single point with band energies, 2 runs (20 atoms, 2×2×2 k-mesh): 9 s (bands at 2 k-points) and 17 s (bands at 1 k-point) on 16 vCPUs.", "HSE06+SOC single point with band energies (20 atoms, 2×2×2 k-mesh, bands at 1 k-point): 43 s on 32 vCPUs (Intel Xeon).", "Together these used 30 vCPU-minutes."]}}